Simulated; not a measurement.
{"formula": "Sm2Mn3Sb4S12", "space_group": "P-1", "property": "relaxed structure and ground state", "method": {"name": "BLYP", "program": "our DFT code", "in_general": "The crystal is relaxed with density functional theory in our DFT code, a plane-wave PAW code, using BLYP, a GGA functional, with spin. DFT starts from a learned potential's guess (PET-MAD or PET-OMat) where that lies near the starting structure, and from the starting structure too where the guess goes far. A few collinear magnetic orders are tried wherever a moment survives, and the relaxation keeps the starting symmetry unless such an order lowers it. All this is at 0 K, for perfectly ordered crystals, without zero-point energy, spin–orbit coupling, a Hubbard U or long-range dispersion forces.", "caveats": ["Sm's empty 4f level may really lie below the conduction band, and narrow the gap.", "Holding 4f in the core can leave false steps in formation energy against La and Lu, which keep it in the valence. We haven't measured them in BLYP. A frozen 4f shell overstates the lanthanides' contraction. In our r²SCAN tests against measured cells, insulators' volumes were typically 2% too large with Pr or Nd and 1 to 2% too small with Dy to Tm, against 0.5% too large with Y, La or Lu.", "Our PAW files hold the 4f electrons of Sm in the core, as those of a trivalent ion, so its 4f moments and levels are left out unless a method treats that shell by name."]}, "notes": ["Sm is calculated as trivalent, with its 4f electrons held in the core, so their moment and levels are left out. Its PAW file is pslibrary's, regenerated by Quantum ESPRESSO 7.5's atomic code with an added f projector that was set by agreement with VASP.", "Holding 4f in the core can leave false steps in formation energy against La and Lu, which keep it in the valence. We haven't measured them in BLYP. A frozen 4f shell overstates the lanthanides' contraction. In our r²SCAN tests against measured cells, insulators' volumes were typically 2% too large with Pr or Nd and 1 to 2% too small with Dy to Tm, against 0.5% too large with Y, La or Lu. Sm's empty 4f level may really lie below the conduction band, and narrow the gap."], "values": {"volume_Å3_per_atom": 26.79, "density_g_per_cm3": 3.95, "formation_energy_eV_per_atom": -0.787, "band_gap_eV": 0.81, "least_direct_gap_eV": 0.99, "magnetic_order_without_4f_moments": "antiferromagnetic", "net_spin_moment_without_4f_moments_μB_per_formula_unit": 0.0, "largest_atomic_spin_moment_without_4f_moments_μB": 4.21}, "structure": {"cell": {"a": 4.13, "b": 11.111, "c": 12.442, "alpha": 86.67, "beta": 82.46, "gamma": 84.37}, "sites": [["Sm", "2i", 0.3637, 0.6171, 0.869], ["Mn", "1a", 0, 0, 0], ["Mn", "2i", 0.1623, 0.0477, 0.5879], ["Sb", "2i", 0.0105, 0.6459, 0.588], ["Sb", "2i", 0.3875, 0.7613, 0.177], ["S", "2i", 0.0949, 0.0795, 0.7847], ["S", "2i", 0.1242, 0.2493, 0.2402], ["S", "2i", 0.1288, 0.5745, 0.0951], ["S", "2i", 0.3174, 0.8654, 0.488], ["S", "2i", 0.4735, 0.8411, 0.9848], ["S", "2i", 0.4744, 0.5093, 0.6554]], "relaxed_in": "BLYP", "starting_structure": "a measured one from the Crystallography Open Database", "before_relaxation": {"space_group": "C2/m", "cell": {"a": 19.878, "b": 3.903, "c": 14.875, "beta": 126.63}, "sites": [["Sm", "4i", 0.24, 0, 0.1333], ["Mn", "2a", 0, 0, 0], ["Mn", "4i", 0.1987, 0, 0.3779], ["Sb", "4i", 0.1056, 0, 0.551], ["Sb", "4i", 0.4627, 0, 0.1893], ["S", "4i", 0.0561, 0, 0.1966], ["S", "4i", 0.1702, 0, 0.8946], ["S", "4i", 0.2549, 0, 0.7081], ["S", "4i", 0.348, 0, 0.5503], ["S", "4i", 0.3959, 0, 0.9754], ["S", "4i", 0.4107, 0, 0.346]]}}, "measured": ["The calculation began from the structure of COD 4316011 (Zhao et al., Inorganic Chemistry, 2010, doi:10.1021/ic9025206)."], "notes_on_the_results": {"notes": ["Relaxed Sm₂Mn₃Sb₄S₁₂: space group P-1, 21 atoms in the primitive cell, 26.79 Å³ per atom, 3.95 g/cm³", "The crystal began in space group C2/m with 21 atoms in the primitive cell, and lost some of that symmetry.", "Neighbours: Sm has 7 S at 2.83 to 3.06 Å. Mn1 has 6 S (2 at 2.50, 2 at 2.76 and 2 at 2.96 Å) [MnS₆ octahedron, uneven bonds, angles 82 to 98°]. Mn2 has 4 S at 2.40 to 2.49 Å and 1 Mn at 3.01 Å [MnS₄, with angles of 92 to 131°]. Sb1 and Sb2 have 4 S at 2.47 to 3.01 Å [SbS₄, with angles of 85 to 157°; more S from 3.59 Å]. S1 has 2 Mn at 2.47 and 2.76 Å and 2 Sb at 2.55 and 3.01 Å. S2 has 1 Sb at 2.47 Å and 2 Sm at 2.83 and 2.85 Å. S3 has 1 Sb at 2.73 Å and 3 Sm (1 at 2.88, 1 at 2.90 and 1 at 3.06 Å). S4 has 3 Mn (1 at 2.40, 1 at 2.43 and 1 at 2.49 Å) and 1 Sb at 2.99 Å. S5 has 1 Sb at 2.49 Å, 2 Mn at 2.50 and 2.96 Å and 1 Sm at 3.05 Å. S6 has 2 Sb at 2.53 and 2.82 Å and 1 Sm at 2.94 Å. The shortest Mn–Sb distance is 3.72 Å and Sm–Sb 3.95 Å.", "Formation energy: −0.787 eV per atom, from rhombohedral Sm (space group R-3m), α-Mn (space group I-43m, taken as ferrimagnetic, unlike the real metal), rhombohedral Sb (space group R-3m) and orthorhombic S₈ (space group Fddd).", "Magnetism: antiferromagnetic, with no net moment. Spins are opposed in all of the Mn2–Mn2 pairs at 3.01 Å and in none at 3.43 Å. The spins form alternating (101) layers, 1.0 to 2.0 Å apart. The pairs that S bridges at over 140° are Mn–S–Mn at 5.09 Å (153°), all opposed. The moments within atomic spheres, whose radii are about 0.4 of each atom's shortest bond and so grow with it, are Mn1 ±4.21, Mn2 ±3.89 μB. Sm's 4f moment is left out, since its 4f electrons are held in the core.", "This is the lowest state found from 26 collinear starts. On one structure from earlier in the search, far from the final one, rougher runs with fewer k-points give the states these energies in meV per Mn, by the share of pairs that are opposed: all of Mn2–Mn2 at 3.21 Å, all of Mn1–Mn2 at 5.09 Å and all of Mn2–Mn2 at 10.17 Å, −159; this order (half of Mn2–Mn2 at 3.21 Å, all of Mn1–Mn2 at 5.09 Å and all of Mn2–Mn2 at 10.17 Å), −148; all of Mn2–Mn2 at 3.21 Å, half of Mn1–Mn2 at 5.09 Å and all of Mn2–Mn2 at 10.17 Å, −148; parallel, 0. With each relaxed and with the full k-points, this state lies 140 meV per Mn below parallel spins. The order that is lowest in the list was relaxed too, and ended clearly higher. The list leaves out further states, from −148 up.", "Parallel spins gain 30 meV per Mn by a distortion that changes the crystal's symmetry, to which an opposed order led, and the comparison allows for that.", "Band gap (BLYP): 0.81 eV, indirect. The least direct gap is 0.99 eV. That is in the zone of the magnetic cell, which is twice as large as the crystal's primitive cell and folds its bands."]}, "run_times": {"this_calculation": ["The learned potential PET-OMat, first guess at the structure, which DFT may not use (21 atoms): 16 s on 4 vCPUs (AMD EPYC).", "Our DFT code, BLYP single point, 6 runs (21 atoms, spin-polarised): from 26 s to 49 s (both of those: 40 k-points, light settings) on 4 vCPUs (AMD EPYC), summing to 3.5 min.", "Our DFT code, BLYP single point, 36 runs (spin-polarised): from 12 s (21 atoms, 81 k-points, light settings) to 2.1 min (42 atoms, 20 k-points, light settings) on 16 vCPUs, summing to 28 min.", "Our DFT code, BLYP relaxation, 7 runs (spin-polarised): from 87 s (42 atoms, 24 k-points, 2 steps) to 17 min (42 atoms, 12 k-points, 30 steps) on 16 vCPUs, summing to 69 min.", "Our DFT code, BLYP single point with band energies, 2 runs (42 atoms, 40 k-points, spin-polarised): 2.1 min (bands at 29 k-points) and 4.6 min (bands at 85 k-points) on 16 vCPUs (AMD EPYC).", "Together these used 28 vCPU-hours."]}}